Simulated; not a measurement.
{"material": "amorphous Zr₀.₆Hf₀.₄O₂ on GaP", "family": "amorphous insulators on silicon, germanium and other cubic channels", "design": {"channel": "GaP", "host": "Zr", "guest": "Hf", "share": 0.4, "nitrogen": 0}, "what": "one periodic stack of amorphous Zr₀.₆Hf₀.₄O₂ and GaP(001), with two interfaces", "formula": "Ga48Hf16Zr24O92P40", "method": "A stack is periodic, with two abrupt interfaces on GaP(001), and has no native oxide, interlayer, hydrogen or fixed charge. Both of the channel's faces end in Ga. The insulator has just enough extra anions to take the electrons of the faces' cut bonds. The insulator was melted and quenched between the faces by the learned potential PET-MAD, with every mass set to 25 u, under restraints that keep the channel whole, its back bonds free of anions, the anions apart and the film unpolarised. Then r²SCAN relaxed it for up to about eight steps at one k-point, with the channel's inner planes held, and lined up the two sides by the potentials at their atoms. The insulator's edges are medians over 6 cells of the glass alone, which PET-MAD quenched and r²SCAN relaxed. They are from PBE0 with 1/ε∞ of exact exchange, in one snapshot of PET-MAD's zero-point and 300 K vibrations. The channel's edges are HSE06's at r²SCAN's lattice, with the valence edge raised as spin–orbit coupling raises r²SCAN's. The code is our DFT code, but for the channel's lattice and spin–orbit shift and the glass's ε∞, which are VASP's.", "check_against_measurements": {"summary": "This method failed its check, against internal photoemission from one group on 12 channels and photoemission from seven groups on silicon. Between channels, a change in the insulator's conduction edge over the channel's valence edge was 0.68 eV off (root mean square), where 0.5 was allowed and predicting no change gives 0.70. A change of insulator was 0.69 eV off for electrons, against 0.64, and 0.87 for holes, against 0.92. Without silica, both were about twice as far off as predicting no change. Against internal photoemission, the conduction edges of insulators other than silica lay 0.5 eV too low on silicon, on average, and 0.5 eV too high on germanium. Barriers for holes were 0.7 eV too high on average, and Al₂O₃'s and HfO₂'s on silicon 0.9 to 2.3 eV too high. Nine of the alloy channels weren't compared, SiGe among them. The channel's gap, which the barrier for electrons subtracts, is unchecked, as are the density, the permittivity and the bonds.", "properties": {}}, "caveats": ["The potential feels no long-range field, and it sets where the ions near the interface end up, and so the interface's dipole. Melting eight pairs again in r²SCAN moved their mean barriers by up to 0.7 eV, and the standard errors leave that out.", "A stack has a gap if r²SCAN gives it over 0.3 eV at its one k-point. The others are averaged in, and the mean is unsound if they are the majority.", "By our own rule, a cell is partly crystallised if its cations' strongest Bragg peak is over half a perfect crystal's. Glassy ones have 0.15 to 0.4 of it, and some lie between.", "The hybrid's gaps of these glasses can miss those of real films by about 2 eV either way. Silica's is 9.9 eV against a measured 8.9 (Afanas'ev and Stesmans, 2000)."], "this_stack": {"electron_barrier_ev": 1.252, "hole_barrier_ev": 2.144, "r2scan_gap_at_one_k_point_ev": 2.079}, "mean_of_all_stacks": {"electron_barrier_ev": 1.153, "hole_barrier_ev": 2.243, "percent_with_a_gap": 100.0}, "partly_crystallised": false, "strongest_bragg_peak_of_the_cations": 0.272, "mean_atom_of_the_channel_faces": {"bonds_to_insulator_anions": 2.0, "bonds_to_insulator_cations": 0.0, "bonds_along_the_face": 0.0, "share_with_under_four_bonds": 0.062}, "largest_force_left_ev_angstrom": 0.105, "quench_ps": 13.8, "structure_from_learned_potential": {"lattice_angstrom": [[10.9, 0.0, 0.0], [0.0, 10.9, 0.0], [0.0, 0.0, 31.062]], "sites_fractional": [["Ga", 0.0249, 0.0122, 0.4359], ["Ga", 0.2441, 0.238, 0.4322], ["Ga", 0.0378, 0.4932, 0.4442], ["Ga", 0.2451, 0.7231, 0.4583], ["Ga", 0.5244, 0.0261, 0.4359], ["Ga", 0.7247, 0.2403, 0.4403], ["Ga", 0.5255, 0.5034, 0.4383], ["Ga", 0.7326, 0.7122, 0.4298], ["P", 0.1301, 0.3749, 0.392], ["P", 0.383, 0.1274, 0.3915], ["P", 0.1434, 0.8654, 0.4006], ["P", 0.3754, 0.6245, 0.4035], ["P", 0.6281, 0.373, 0.3917], ["P", 0.8774, 0.1292, 0.398], ["P", 0.6314, 0.8731, 0.3959], ["P", 0.8934, 0.6125, 0.3985], ["Ga", 0.9961, 0.2491, 0.351], ["Ga", 0.2525, 0.9959, 0.3523], ["Ga", 0.0083, 0.7533, 0.354], ["Ga", 0.2566, 0.5059, 0.3519], ["Ga", 0.5011, 0.2535, 0.3487], ["Ga", 0.7569, 0.0022, 0.3521], ["Ga", 0.4969, 0.7498, 0.3533], ["Ga", 0.7561, 0.5003, 0.351], ["P", 0.125, 0.125, 0.307], ["P", 0.375, 0.375, 0.307], ["P", 0.125, 0.625, 0.307], ["P", 0.375, 0.875, 0.307], ["P", 0.625, 0.125, 0.307], ["P", 0.875, 0.375, 0.307], ["P", 0.625, 0.625, 0.307], ["P", 0.875, 0.875, 0.307], ["Ga", 0.0, 0.0, 0.2632], ["Ga", 0.25, 0.25, 0.2632], ["Ga", 0.0, 0.5, 0.2632], ["Ga", 0.25, 0.75, 0.2632], ["Ga", 0.5, 0.0, 0.2632], ["Ga", 0.75, 0.25, 0.2632], ["Ga", 0.5, 0.5, 0.2632], ["Ga", 0.75, 0.75, 0.2632], ["P", 0.125, 0.375, 0.2193], ["P", 0.375, 0.125, 0.2193], ["P", 0.125, 0.875, 0.2193], ["P", 0.375, 0.625, 0.2193], ["P", 0.625, 0.375, 0.2193], ["P", 0.875, 0.125, 0.2193], ["P", 0.625, 0.875, 0.2193], ["P", 0.875, 0.625, 0.2193], ["Ga", 0.0, 0.25, 0.1755], ["Ga", 0.25, 0.0, 0.1755], ["Ga", 0.0, 0.75, 0.1755], ["Ga", 0.25, 0.5, 0.1755], ["Ga", 0.5, 0.25, 0.1755], ["Ga", 0.75, 0.0, 0.1755], ["Ga", 0.5, 0.75, 0.1755], ["Ga", 0.75, 0.5, 0.1755], ["P", 0.125, 0.125, 0.1316], ["P", 0.375, 0.375, 0.1316], ["P", 0.125, 0.625, 0.1316], ["P", 0.375, 0.875, 0.1316], ["P", 0.625, 0.125, 0.1316], ["P", 0.875, 0.375, 0.1316], ["P", 0.625, 0.625, 0.1316], ["P", 0.875, 0.875, 0.1316], ["Ga", 0.9991, 0.0014, 0.085], ["Ga", 0.248, 0.252, 0.0903], ["Ga", 0.0035, 0.5067, 0.0862], ["Ga", 0.2485, 0.7498, 0.081], ["Ga", 0.496, 0.9987, 0.0872], ["Ga", 0.746, 0.254, 0.0887], ["Ga", 0.5022, 0.4953, 0.0857], ["Ga", 0.7532, 0.7474, 0.0882], ["P", 0.1327, 0.3768, 0.0459], ["P", 0.3644, 0.1283, 0.0451], ["P", 0.1236, 0.8951, 0.0314], ["P", 0.3743, 0.6009, 0.0366], ["P", 0.6336, 0.375, 0.0392], ["P", 0.8585, 0.1251, 0.0456], ["P", 0.6239, 0.8677, 0.0455], ["P", 0.8826, 0.6383, 0.0401], ["Ga", 0.9813, 0.2643, 0.0106], ["Ga", 0.2125, 0.074, 0.9895], ["Ga", 0.9566, 0.8073, 0.9927], ["Ga", 0.2862, 0.4339, 0.9902], ["Ga", 0.5047, 0.2344, 0.0024], ["Ga", 0.7293, 0.0024, 0.9985], ["Ga", 0.5307, 0.7109, 0.0038], ["Ga", 0.7739, 0.499, 0.996], ["O", 0.4202, 0.9475, 0.4713], ["O", 0.7308, 0.8149, 0.8648], ["O", 0.3313, 0.5397, 0.7338], ["Zr", 0.6665, 0.8145, 0.5798], ["O", 0.0785, 0.2731, 0.7524], ["O", 0.0923, 0.5673, 0.7428], ["O", 0.1144, 0.5703, 0.6006], ["O", 0.8766, 0.643, 0.7393], ["Zr", 0.8119, 0.2053, 0.8313], ["O", 0.7936, 0.9039, 0.5507], ["O", 0.3069, 0.0078, 0.7094], ["O", 0.769, 0.3413, 0.4867], ["Hf", 0.5165, 0.6201, 0.7553], ["O", 0.9693, 0.0808, 0.8096], ["Zr", 0.0958, 0.7508, 0.6197], ["O", 0.3893, 0.6783, 0.8028], ["O", 0.8034, 0.1892, 0.7648], ["O", 0.4694, 0.7882, 0.9552], ["O", 0.4959, 0.8726, 0.5671], ["O", 0.2068, 0.423, 0.8138], ["O", 0.9991, 0.5124, 0.8988], ["O", 0.6618, 0.7179, 0.731], ["O", 0.2774, 0.3072, 0.4852], ["O", 0.0086, 0.9246, 0.6136], ["O", 0.6437, 0.6233, 0.8066], ["Zr", 0.0955, 0.9256, 0.8159], ["O", 0.1871, 0.4498, 0.9448], ["Zr", 0.6212, 0.7158, 0.9116], ["O", 0.0052, 0.8801, 0.8723], ["O", 0.5011, 0.442, 0.7886], ["O", 0.7584, 0.3697, 0.5722], ["Hf", 0.4736, 0.258, 0.7995], ["O", 0.6545, 0.3168, 0.6511], ["O", 0.6556, 0.6212, 0.9722], ["O", 0.8737, 0.1801, 0.6325], ["O", 0.5269, 0.5091, 0.6969], ["O", 0.0237, 0.3975, 0.6669], ["O", 0.2123, 0.7455, 0.9169], ["Zr", 0.5866, 0.4854, 0.6348], ["Hf", 0.7843, 0.7104, 0.6823], ["O", 0.2893, 0.7407, 0.6071], ["Hf", 0.6061, 0.9765, 0.8381], ["O", 0.4217, 0.7606, 0.7203], ["O", 0.0345, 0.7516, 0.5538], ["Hf", 0.8685, 0.0123, 0.7541], ["O", 0.3971, 0.3128, 0.9626], ["O", 0.0913, 0.1911, 0.9693], ["O", 0.8791, 0.9568, 0.9711], ["Zr", 0.0364, 0.5656, 0.5393], ["O", 0.9234, 0.7495, 0.9373], ["Hf", 0.8903, 0.0074, 0.6551], ["O", 0.4989, 0.8597, 0.8795], ["O", 0.6748, 0.8976, 0.9393], ["Zr", 0.6765, 0.4885, 0.5262], ["O", 0.4871, 0.9504, 0.7916], ["Hf", 0.494, 0.9703, 0.9375], ["O", 0.5226, 0.4397, 0.5741], ["O", 0.9068, 0.6527, 0.8354], ["Zr", 0.3526, 0.6675, 0.6691], ["Zr", 0.0533, 0.6929, 0.8926], ["O", 0.6514, 0.6025, 0.4632], ["O", 0.7126, 0.3656, 0.8425], ["Zr", 0.8989, 0.3073, 0.5327], ["O", 0.6276, 0.1259, 0.4638], ["Zr", 0.1646, 0.3992, 0.6255], ["O", 0.3207, 0.761, 0.5117], ["Zr", 0.8563, 0.362, 0.6347], ["O", 0.1846, 0.7476, 0.6802], ["Hf", 0.3836, 0.3618, 0.5351], ["O", 0.9853, 0.142, 0.5379], ["O", 0.3073, 0.5245, 0.5432], ["Zr", 0.978, 0.9328, 0.5413], ["Hf", 0.1821, 0.1382, 0.7174], ["O", 0.1876, 0.0558, 0.7786], ["Hf", 0.2266, 0.5871, 0.7877], ["O", 0.9617, 0.848, 0.7783], ["O", 0.0146, 0.0635, 0.7017], ["O", 0.9915, 0.3873, 0.5829], ["O", 0.2704, 0.8971, 0.8364], ["O", 0.3243, 0.4833, 0.6498], ["Zr", 0.9728, 0.4196, 0.7387], ["O", 0.1172, 0.6167, 0.4761], ["O", 0.6178, 0.1542, 0.8152], ["Zr", 0.3786, 0.3739, 0.709], ["O", 0.9115, 0.414, 0.7976], ["O", 0.713, 0.5604, 0.8884], ["Hf", 0.5714, 0.4899, 0.8498], ["O", 0.8883, 0.8683, 0.7046], ["O", 0.1705, 0.6694, 0.8418], ["O", 0.337, 0.1749, 0.8331], ["O", 0.1804, 0.2506, 0.8843], ["O", 0.4669, 0.342, 0.8656], ["O", 0.5281, 0.2602, 0.7314], ["Zr", 0.1768, 0.1706, 0.525], ["Hf", 0.8631, 0.4806, 0.8558], ["Zr", 0.3409, 0.9002, 0.7596], ["O", 0.3243, 0.0607, 0.9435], ["O", 0.7445, 0.8458, 0.6376], ["O", 0.7758, 0.0598, 0.8717], ["O", 0.7525, 0.0593, 0.6991], ["Hf", 0.037, 0.7417, 0.7248], ["O", 0.5054, 0.0902, 0.889], ["Hf", 0.8438, 0.9159, 0.9054], ["O", 0.1347, 0.1293, 0.46], ["Zr", 0.4066, 0.6671, 0.5631], ["O", 0.3668, 0.1413, 0.5363], ["O", 0.9605, 0.9245, 0.4799], ["Zr", 0.7901, 0.7357, 0.7927], ["Zr", 0.1724, 0.2472, 0.8124], ["O", 0.1785, 0.9863, 0.5374], ["O", 0.9024, 0.3805, 0.9731], ["O", 0.2486, 0.2724, 0.675], ["O", 0.502, 0.6624, 0.6262], ["Zr", 0.6977, 0.2321, 0.7096], ["O", 0.7388, 0.9241, 0.7894], ["O", 0.2258, 0.3016, 0.573], ["Zr", 0.3673, 0.9554, 0.5293], ["O", 0.1803, 0.7921, 0.766], ["O", 0.9668, 0.6902, 0.6618], ["O", 0.8586, 0.5561, 0.5296], ["Hf", 0.3652, 0.2165, 0.8983], ["O", 0.7528, 0.5582, 0.6417], ["O", 0.8215, 0.371, 0.7042], ["Hf", 0.0561, 0.3428, 0.923], ["O", 0.514, 0.4254, 0.4916], ["O", 0.5889, 0.0962, 0.9779], ["O", 0.4772, 0.6179, 0.8853], ["O", 0.6125, 0.6555, 0.5501], ["O", 0.3122, 0.2632, 0.7585], ["O", 0.931, 0.2975, 0.8735], ["Zr", 0.3344, 0.751, 0.8688], ["O", 0.0259, 0.4009, 0.4962]]}, "structure_after_r2scan": {"lattice_angstrom": [[10.9, 0.0, 0.0], [0.0, 10.9, 0.0], [0.0, 0.0, 31.062]], "sites_fractional": [["Ga", 0.0183, 0.0126, 0.4368], ["Ga", 0.2413, 0.2355, 0.4321], ["Ga", 0.0347, 0.4889, 0.4438], ["Ga", 0.2403, 0.7298, 0.4562], ["Ga", 0.5209, 0.0238, 0.4368], ["Ga", 0.7196, 0.2411, 0.4418], ["Ga", 0.5213, 0.5065, 0.4386], ["Ga", 0.7319, 0.713, 0.4308], ["P", 0.1291, 0.373, 0.3915], ["P", 0.382, 0.1265, 0.3917], ["P", 0.1388, 0.8679, 0.4005], ["P", 0.373, 0.6265, 0.403], ["P", 0.625, 0.3741, 0.3925], ["P", 0.8739, 0.1317, 0.3986], ["P", 0.6299, 0.8725, 0.3965], ["P", 0.8906, 0.6112, 0.3985], ["Ga", 0.995, 0.248, 0.3509], ["Ga", 0.2515, 0.996, 0.3522], ["Ga", 0.0062, 0.7518, 0.3539], ["Ga", 0.2558, 0.5054, 0.3518], ["Ga", 0.5004, 0.2529, 0.3489], ["Ga", 0.7554, 0.002, 0.3524], ["Ga", 0.4967, 0.7495, 0.3532], ["Ga", 0.7542, 0.4996, 0.3511], ["P", 0.125, 0.125, 0.307], ["P", 0.375, 0.375, 0.307], ["P", 0.125, 0.625, 0.307], ["P", 0.375, 0.875, 0.307], ["P", 0.625, 0.125, 0.307], ["P", 0.875, 0.375, 0.307], ["P", 0.625, 0.625, 0.307], ["P", 0.875, 0.875, 0.307], ["Ga", 0.0, 0.0, 0.2632], ["Ga", 0.25, 0.25, 0.2632], ["Ga", 0.0, 0.5, 0.2632], ["Ga", 0.25, 0.75, 0.2632], ["Ga", 0.5, 0.0, 0.2632], ["Ga", 0.75, 0.25, 0.2632], ["Ga", 0.5, 0.5, 0.2632], ["Ga", 0.75, 0.75, 0.2632], ["P", 0.125, 0.375, 0.2193], ["P", 0.375, 0.125, 0.2193], ["P", 0.125, 0.875, 0.2193], ["P", 0.375, 0.625, 0.2193], ["P", 0.625, 0.375, 0.2193], ["P", 0.875, 0.125, 0.2193], ["P", 0.625, 0.875, 0.2193], ["P", 0.875, 0.625, 0.2193], ["Ga", 0.0, 0.25, 0.1755], ["Ga", 0.25, 0.0, 0.1755], ["Ga", 0.0, 0.75, 0.1755], ["Ga", 0.25, 0.5, 0.1755], ["Ga", 0.5, 0.25, 0.1755], ["Ga", 0.75, 0.0, 0.1755], ["Ga", 0.5, 0.75, 0.1755], ["Ga", 0.75, 0.5, 0.1755], ["P", 0.125, 0.125, 0.1316], ["P", 0.375, 0.375, 0.1316], ["P", 0.125, 0.625, 0.1316], ["P", 0.375, 0.875, 0.1316], ["P", 0.625, 0.125, 0.1316], ["P", 0.875, 0.375, 0.1316], ["P", 0.625, 0.625, 0.1316], ["P", 0.875, 0.875, 0.1316], ["Ga", 0.9964, 0.0026, 0.085], ["Ga", 0.2463, 0.2533, 0.0903], ["Ga", 0.0014, 0.5088, 0.0861], ["Ga", 0.2471, 0.7495, 0.0811], ["Ga", 0.4942, 0.0, 0.0873], ["Ga", 0.744, 0.255, 0.0886], ["Ga", 0.499, 0.4972, 0.0857], ["Ga", 0.7519, 0.7483, 0.0882], ["P", 0.1284, 0.3773, 0.0459], ["P", 0.3599, 0.1272, 0.0453], ["P", 0.1183, 0.8955, 0.0314], ["P", 0.3669, 0.6002, 0.037], ["P", 0.6281, 0.3753, 0.0395], ["P", 0.8527, 0.1228, 0.0455], ["P", 0.6213, 0.8685, 0.046], ["P", 0.8804, 0.6393, 0.0399], ["Ga", 0.9743, 0.2644, 0.0117], ["Ga", 0.2036, 0.0746, 0.9907], ["Ga", 0.9493, 0.8102, 0.992], ["Ga", 0.2765, 0.4318, 0.9891], ["Ga", 0.4972, 0.2358, 0.0021], ["Ga", 0.721, 0.0011, 0.9968], ["Ga", 0.5235, 0.7132, 0.0057], ["Ga", 0.7668, 0.5008, 0.9969], ["O", 0.4113, 0.9524, 0.4722], ["O", 0.7167, 0.8102, 0.8663], ["O", 0.3087, 0.5334, 0.7349], ["Zr", 0.6489, 0.8239, 0.5801], ["O", 0.0582, 0.2715, 0.7532], ["O", 0.0681, 0.5649, 0.7459], ["O", 0.0853, 0.5653, 0.5988], ["O", 0.8541, 0.638, 0.7399], ["Zr", 0.7941, 0.2074, 0.8305], ["O", 0.7779, 0.9149, 0.5526], ["O", 0.2874, 0.0104, 0.7089], ["O", 0.7551, 0.344, 0.4886], ["Hf", 0.4964, 0.6165, 0.7561], ["O", 0.9511, 0.0756, 0.8098], ["Zr", 0.0718, 0.7479, 0.6202], ["O", 0.3702, 0.6689, 0.8049], ["O", 0.7833, 0.1839, 0.7641], ["O", 0.4609, 0.7907, 0.9575], ["O", 0.4735, 0.8714, 0.5675], ["O", 0.1851, 0.4202, 0.8156], ["O", 0.9852, 0.5097, 0.8995], ["O", 0.6398, 0.716, 0.7318], ["O", 0.2687, 0.3108, 0.4845], ["O", 0.9858, 0.9236, 0.6147], ["O", 0.6231, 0.6217, 0.8076], ["Zr", 0.0781, 0.9192, 0.8157], ["O", 0.177, 0.445, 0.9436], ["Zr", 0.6065, 0.7151, 0.9131], ["O", 0.9913, 0.8759, 0.8724], ["O", 0.4859, 0.44, 0.7889], ["O", 0.7398, 0.3823, 0.5742], ["Hf", 0.457, 0.257, 0.7984], ["O", 0.6223, 0.3211, 0.6518], ["O", 0.6473, 0.624, 0.9737], ["O", 0.8275, 0.1797, 0.643], ["O", 0.5008, 0.5137, 0.6964], ["O", 0.9997, 0.4047, 0.6708], ["O", 0.2015, 0.7394, 0.9163], ["Zr", 0.5666, 0.4889, 0.6348], ["Hf", 0.7626, 0.7085, 0.684], ["O", 0.2656, 0.7348, 0.6068], ["Hf", 0.588, 0.9776, 0.8383], ["O", 0.3978, 0.7569, 0.7221], ["O", 0.0223, 0.7591, 0.5524], ["Hf", 0.8473, 0.0067, 0.7557], ["O", 0.3881, 0.3126, 0.9627], ["O", 0.0834, 0.1913, 0.9704], ["O", 0.8722, 0.9585, 0.9696], ["Zr", 0.0404, 0.581, 0.5351], ["O", 0.9113, 0.747, 0.938], ["Hf", 0.8636, 0.0009, 0.6571], ["O", 0.4831, 0.8601, 0.8805], ["O", 0.664, 0.9008, 0.9398], ["Zr", 0.6644, 0.4956, 0.5266], ["O", 0.469, 0.9524, 0.7914], ["Hf", 0.4819, 0.9717, 0.9384], ["O", 0.4973, 0.4566, 0.5736], ["O", 0.8872, 0.6447, 0.8354], ["Zr", 0.3319, 0.6641, 0.6703], ["Zr", 0.0405, 0.6894, 0.8936], ["O", 0.6479, 0.605, 0.464], ["O", 0.6927, 0.3634, 0.8451], ["Zr", 0.8883, 0.3225, 0.5341], ["O", 0.6251, 0.1233, 0.4642], ["Zr", 0.1381, 0.3949, 0.6275], ["O", 0.3065, 0.7652, 0.511], ["Zr", 0.8326, 0.3647, 0.6377], ["O", 0.1629, 0.7431, 0.6799], ["Hf", 0.363, 0.3734, 0.5352], ["O", 0.9695, 0.1495, 0.5366], ["O", 0.2797, 0.5347, 0.5409], ["Zr", 0.9626, 0.9441, 0.5416], ["Hf", 0.1575, 0.1357, 0.7179], ["O", 0.1695, 0.0544, 0.7787], ["Hf", 0.2058, 0.5818, 0.7889], ["O", 0.9421, 0.8417, 0.7789], ["O", 0.9918, 0.059, 0.7026], ["O", 0.9723, 0.354, 0.5917], ["O", 0.2557, 0.8964, 0.8349], ["O", 0.2985, 0.4823, 0.6505], ["Zr", 0.9478, 0.4161, 0.7406], ["O", 0.1109, 0.6218, 0.4722], ["O", 0.6004, 0.1541, 0.8156], ["Zr", 0.358, 0.3701, 0.7084], ["O", 0.8872, 0.4003, 0.8001], ["O", 0.6953, 0.5577, 0.8901], ["Hf", 0.5529, 0.4883, 0.8511], ["O", 0.8685, 0.863, 0.7057], ["O", 0.1483, 0.676, 0.8402], ["O", 0.3217, 0.1736, 0.8327], ["O", 0.1627, 0.2442, 0.884], ["O", 0.4472, 0.3419, 0.8657], ["O", 0.5109, 0.2572, 0.7309], ["Zr", 0.1611, 0.178, 0.5247], ["Hf", 0.8447, 0.4766, 0.8582], ["Zr", 0.3212, 0.9046, 0.7594], ["O", 0.3129, 0.0612, 0.9445], ["O", 0.7245, 0.8452, 0.6386], ["O", 0.7601, 0.0579, 0.8707], ["O", 0.7265, 0.0431, 0.7026], ["Hf", 0.0173, 0.7366, 0.7253], ["O", 0.4903, 0.0903, 0.8893], ["Hf", 0.83, 0.9158, 0.9042], ["O", 0.13, 0.1289, 0.4598], ["Zr", 0.3884, 0.6711, 0.5641], ["O", 0.3485, 0.1445, 0.5372], ["O", 0.9473, 0.9268, 0.4802], ["Zr", 0.7708, 0.7307, 0.7944], ["Zr", 0.1549, 0.2425, 0.8131], ["O", 0.16, 0.9929, 0.5377], ["O", 0.8944, 0.3792, 0.9742], ["O", 0.2226, 0.2692, 0.6749], ["O", 0.4801, 0.6654, 0.6269], ["Zr", 0.6796, 0.2212, 0.707], ["O", 0.7189, 0.9177, 0.7911], ["O", 0.2097, 0.3114, 0.5723], ["Zr", 0.3493, 0.9598, 0.5291], ["O", 0.1625, 0.7935, 0.7647], ["O", 0.9454, 0.6878, 0.6623], ["O", 0.8614, 0.5442, 0.5302], ["Hf", 0.3488, 0.2147, 0.8979], ["O", 0.7339, 0.5555, 0.6448], ["O", 0.7952, 0.3682, 0.7065], ["Hf", 0.0419, 0.3397, 0.9233], ["O", 0.5012, 0.4362, 0.4927], ["O", 0.5793, 0.0966, 0.9783], ["O", 0.4623, 0.6191, 0.8866], ["O", 0.6094, 0.6618, 0.552], ["O", 0.2931, 0.2634, 0.7583], ["O", 0.912, 0.2939, 0.8757], ["Zr", 0.321, 0.7507, 0.8673], ["O", 0.0256, 0.4, 0.4973]]}, "definitions": "The barrier for holes is the channel's valence edge less the insulator's, and that for electrons is the insulator's conduction edge less the channel's. By our own rule, the glass's valence edge passes over one filled level for every 20 anions, which in oxides usually puts it 0.2 to 0.7 eV under the highest, and with nitrogen can put it further. Its conduction edge passes over up to as many empty levels that are spread over fewer than ten atoms.", "run_times": ["r²SCAN and HSE06 on the channel's crystal in our DFT code (8 atoms): 15 s on 16 vCPUs (AMD EPYC).", "melt, quench and vibrations of the glass with PET-MAD, 6 runs (99 atoms): 1,718 to 1,877 s each on 4 vCPUs (AMD EPYC).", "r²SCAN relaxation of the glass in our DFT code, 6 runs (99 atoms): 141 to 843 s each on 16 vCPUs (AMD EPYC, Intel Xeon).", "levels of the glass in our DFT code, once with HSE06 and twice with dielectric-dependent PBE0, 6 runs (99 atoms): 269 to 452 s each on 16 vCPUs (AMD EPYC).", "melt and quench of the insulator on the channel with PET-MAD, 10 runs (220 atoms): 642 to 1,605 s each on 16 vCPUs (AMD EPYC, Intel Xeon).", "r²SCAN relaxation of the stack in our DFT code, 10 runs (220 atoms): 181 to 743 s each on 16 vCPUs (AMD EPYC, Intel Xeon)."]}